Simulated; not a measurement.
{"formula": "Cs2ReCl5F", "space_group": "I4mm", "property": "magnetic ordering temperature, exchange couplings and magnons", "method": {"name": "r²SCAN+rVV10 fit to collinear orders' energies, with a classical Monte Carlo", "program": "The DFT code and UppASD 6.0.2", "known_error": "On insulators in our tests, it came within a quarter of the measured ordering temperature for 8 of 17, and was mostly too high."}, "notes": ["The couplings are from the energies of collinear orders, with the relaxed crystal held. 10 runs were made, in cells of up to 36 atoms. The k-meshes have 12 to 36 points.", "The Curie–Weiss temperature is much rougher than an ordering temperature, and can have the wrong sign where couplings compete.", "A coupling's neighbours are the number of such pairs that an atom of its first site has, on average.", "With the same couplings, quantum spins S would have mean-field and Curie–Weiss temperatures (S + 1)/S times as large as these classical ones.", "The values leave out spin–orbit coupling.", "The remaining notes are on the crystal's structure and ground state.", "Without a U, the gap in r²SCAN+rVV10 of a compound with moments on an open d shell can be several times too narrow.", "With spin–orbit coupling a gap in r²SCAN+rVV10 is usually too narrow, so it needn't be nearer the real one than the gap without.", "The magnetic orders were compared without spin–orbit coupling, which is strong on Re, and can change which is lowest.", "r²SCAN+rVV10 can choose the wrong magnetic order, or give one to a crystal that really has none."], "caution": "Some of these results are doubtful; see the notes after them.", "structure": {"cell": {"a": 7.069, "c": 10.222}, "sites": [["Cs", "4b", 0, 0.5, 0], ["Re", "2a", 0, 0, 0.2479], ["Cl", "2a", 0, 0, 0.0164], ["Cl", "8c", 0.2367, 0.2367, 0.2514], ["F", "2a", 0, 0, 0.4389]], "relaxed_in": "r²SCAN+rVV10", "starting_structure": "a calculated one from the Alexandria database"}, "values": {"neel_temperature_K": 7.6, "mean_field_temperature_K": 19, "curie_weiss_temperature_K": -33, "model_keeps_the_order": true, "magnon_bandwidth_meV": 4.5, "fastest_magnon_speed_km_per_s": 3.4, "mean_spins_with_what_they_induce_μB": {"Re": 3.0}, "chief_couplings": [{"pair": "Re–Re", "distance_Å": 7.07, "neighbours": 4, "spins": "opposed", "J_meV": -1.22}, {"pair": "Re–Re", "distance_Å": 7.15, "neighbours": 8, "spins": "half opposed", "J_meV": -0.44}]}, "ground_state": {"method": "r²SCAN+rVV10", "program": "dft", "energy_above_hull_meV_per_atom": 19, "magnetic_order": "antiferromagnetic"}, "notes_on_the_results": {"notes": ["They are fitted to E = −Σ J e·e over pairs of unit vectors, so a positive J favours parallel spins. There are 2 couplings, out to 7.1 Å, which take in those of longer bonds. The fit misses the energies by 0.01 meV per spin, where those energies span 6.7 meV per spin.", "All of one atom's couplings add up to: Re +4.90 meV. In such a sum each counts as positive where it favours this order. In the model, parallel spins lie 6.7 meV per spin above this order, with the structure held.", "In the model this order is stable against every small turn, so no spiral, canting or other order lies lower.", "In one direction its order has next to no stiffness, since its layers or chains are hardly coupled or since couplings cancel, and a lone layer or chain of such spins never quite orders. So the Monte Carlo's figure is only an estimate: the temperature at which the order spreads across the finite sample that was simulated, or across one of its layers. Whether and where the real crystal orders would depend on its anisotropy and on quantum fluctuations, which are left out.", "The magnons are from linear spin-wave theory without anisotropy. The long waves' speed in the slowest direction couldn't be settled."]}, "run_times": {"this_property": ["r²SCAN+rVV10 single point, 8 runs (spin-polarised): from 10 s (18 atoms, 24 k-points) to 31 s (36 atoms, 12 k-points) on 16 vCPUs, summing to 2.5 min.", "r²SCAN+rVV10 single point, 2 runs (18 atoms, 36 k-points, spin-polarised): 36 to 44 s each on 4 vCPUs (Intel Xeon).", "UppASD, classical Heisenberg Monte Carlo temperature scan with the model's ground state and spin waves (2 spins and 12 couplings per cell, supercells of some thousands of spins): 43 s on 16 vCPUs (AMD EPYC).", "Together these used 57 vCPU-minutes."]}}